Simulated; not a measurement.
{"formula": "Sn2ClF3", "space_group": "P2_13", "property": "lattice thermal conductivity", "of": {"temperature_K": 600}, "method": {"name": "the phonons' Boltzmann equation with three-phonon, four-phonon and isotope scattering, and wave-like tunnelling between branches, on forces from r²SCAN", "program": "The DFT code, phono3py 4.13 and FourPhonon 1.3, with our own scripts for the force constants", "known_error": "In our tests near 300 K, some in PBEsol, crystals that were too anharmonic for this method or had imaginary modes came out at 0.3 to 4 times the measured value."}, "notes": ["An element's sites are numbered in the order in which the structure lists them.", "Wavevectors q are in the reciprocal axes of the conventional cell.", "The values leave out spin–orbit coupling.", "The remaining notes are on the crystal's structure and ground state.", "The gap of a halide in r²SCAN is typically 25 to 35% too narrow, by our tests."], "caution": "Some of these results are doubtful; see the notes after them.", "values": {"conductivity_W_per_m_K": null}, "structure": {"cell": {"a": 7.828}, "sites": [["Sn", "4a", 0.0994, 0.0994, 0.0994], ["Sn", "4a", 0.4328, 0.4328, 0.4328], ["Cl", "4a", 0.7608, 0.7608, 0.7608], ["F", "12b", 0.1168, 0.1243, 0.3687]], "relaxed_in": "r²SCAN", "starting_structure": "a measured one from the Crystallography Open Database"}, "ground_state": {"method": "r²SCAN", "program": "dft", "energy_above_hull_meV_per_atom": 0, "magnetic_order": "none"}, "notes_on_the_results": {"notes": ["The conductivity isn't settled, since in displacements as large as thermal motion's at 600 K the cubic forces are 33.0% of the harmonic ones, and we trust force constants of the lattice at rest only up to 30%. The fitted force constants give no imaginary phonon.", "Its phonons' widths are on average 32.2% of their frequencies, counting none as over 100%, where we trust this perturbation theory only up to 8%. Without four-phonon scattering, whose calculated rates are unsure once they are so high, the mean width would be 16.5%. The solution itself came to 0.45 W/(m K), as a mean over directions. That and the figures below may be far off, and count as no values. In our tests, crystals that were too anharmonic mostly came out at 0.4 to 0.9 times their measured conductivities, but CuI at 4 times. The force constants were fitted to the forces in 58 randomly displaced supercells, with Born charges found by perturbation theory with r²SCAN.", "The heat capacity is 2.03 MJ/(m³ K). In displacements as large as classical thermal motion's, the cubic forces are 33% of the harmonic ones. The strongest bonds set that figure, which says little of a loosely held atom. Over all the modes, most of which carry little heat, the phonons' widths are on average 32.2% of their frequencies, and would be 16.5% without four-phonon scattering. Four-phonon collisions make 48% of the scattering of those that carry the heat.", "Half of the heat is carried by phonons below 20 cm⁻¹, and nine tenths below 157, in a spectrum that reaches 458 and whose widest gap runs from 223 to 269. Half is carried by free paths of over 1.8 nm, in modes that hold 0.38% of the heat capacity. Half is carried by phonons that are faster than 1.2 km/s, and half by those that live longer than 1.4 ps. These medians follow whichever modes still carry the heat, so more scattering can raise them.", "By frequency, in steps of 50 cm⁻¹ from zero, the shares of the heat are 78, 7, 5, 3, 1, 0, 1 and 1%, with 4% above 400. By branch, counted from the lowest at each wavevector, the first 6 carry 26, 22, 23, 1, 2 and 1%, and the other 66 together 25%.", "These are the 8 modes with the largest shares of the heat on this mesh of 343 wavevectors, each with its number of equivalent wavevectors, its frequency, speed and lifetime, and their joint share: branch 3 at q = (1/7, 0, 0), ×6, 15 cm⁻¹, 2.3 km/s, 4.2 ps, 11.9%; branch 3 at q = (1/7, 1/7, 0), ×12, 22 cm⁻¹, 2.2 km/s, 1.8 ps, 8.2%; branch 1 at q = (1/7, 0, 0), ×6, 8 cm⁻¹, 1.5 km/s, 6.8 ps, 7.7%; branch 2 at q = (1/7, 0, 0), ×6, 9 cm⁻¹, 1.4 km/s, 5.7 ps, 5.5%; branch 1 at q = (1/7, 1/7, 0), ×12, 10 cm⁻¹, 1.2 km/s, 3.9 ps, 5.0%; branch 2 at q = (1/7, 1/7, 0), ×12, 13 cm⁻¹, 1.4 km/s, 2.7 ps, 4.7%; branch 1 at q = (1/7, 1/7, 1/7), ×8, 13 cm⁻¹, 1.3 km/s, 2.5 ps, 2.3%; branch 2 at q = (2/7, 1/7, 1/7), ×24, 20 cm⁻¹, 1.2 km/s, 1.1 ps, 2.3%. The modes nearest Γ also stand for the longer waves that the mesh misses, so their shares, and those of the lowest frequencies, depend on the mesh. The four-phonon rates are sampled at random, so the lifetime and share of a mode that is scattered mostly that way can be far off.", "It would be 13% higher without four-phonon scattering, the same with one isotope of each element, and the same by relaxation times, which treat every collision as resisting the flow. Tunnelling between modes gives 88% of it, or 0.40 W/(m K), which is left out of the shares of the heat above. Our own correction for the longest sound waves, which phono3py's mesh samples poorly, gives 2% of the conductivity. In grains of 100 nm, whose walls scatter every phonon, it is 0.45 W/(m K), or 100% as much. That includes 0.40 W/(m K) of tunnelling, which was calculated again with the walls' scattering added to the modes' widths. Of the heat in those grains, tunnelling aside, half is carried below 21 cm⁻¹ and nine tenths below 159, and the lowest three branches carry 70%. Tunnelling isn't calculated again for the mean values without four-phonon scattering and with one isotope of each element, but is held at 0.40 W/(m K).", "By the fitted force constants, the lowest optical mode at Γ is 31 cm⁻¹, with 91% of its kinetic energy on Sn (46% on Sn2 and 45% on Sn1); and the lowest mode of the waves that double the cell, at X, is 26 cm⁻¹, moving the atoms mostly across the wavevector, with 82% of its kinetic energy on Sn (43% on Sn2 and 39% on Sn1) and 12% on F. Under 40 cm⁻¹ the fit can be off by tens of cm⁻¹, and can hide a weak instability. A mode can be low because its atoms are heavy, so these shares needn't show which atom is held most loosely.", "At 600 K its phonons are strongly damped. Heat then also shifts their frequencies, which is left out, and can change the value by a third or more.", "A separate calculation of its harmonic spectrum, by frozen waves, found no imaginary mode at its own wavevectors.", "The remaining notes are on the crystal's structure and ground state.", "The crystal's relaxation began in space group P2_12_12_1 with 24 atoms in the primitive cell, and ended within 0.03 Å of the higher symmetry of space group P2_13.", "Learned potentials relaxed some other structures of this formula and put them higher, and DFT didn't calculate them, so one may still be lower."]}, "run_times": {"this_property": ["Drawing of randomly displaced supercells: 2 s on 4 vCPUs (Intel Xeon).", "r²SCAN single point, 62 runs: from 9 s (72 atoms, 4 k-points) to 32 s (120 atoms, 4 k-points) on 16 vCPUs (AMD EPYC), summing to 17 min.", "r²SCAN DFPT permittivity and Born charges with their ground state (24 atoms, 3×3×3 k-mesh, further k-points of its own for the field's response): 25 s on 16 vCPUs (AMD EPYC).", "phono3py and FourPhonon, phonon Boltzmann transport with three-phonon scattering and randomly sampled four-phonon processes, after a fit of force constants to given forces (24 atoms, 343 three-phonon q-points): 3.1 min on 16 vCPUs (Intel Xeon).", "Together these used 5.5 vCPU-hours."]}}